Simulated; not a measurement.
{"formula": "HfNiSn", "space_group": "F-43m", "property": "point defect", "of": {"defect": "As on Sn's site"}, "method": {"name": "DD-RSH-CAM supercell at one k-point, with the atoms held where r²SCAN left them after a search in PBEsol, and corrected for its size", "program": "VASP 6.6.1, with our DFT code for the band gap and the permittivities, and pydefect 0.10.1 for the correction", "known_error": "Seventeen donors' levels were 0.19 eV from measured ones on average, but the six deeper than 0.1 eV were 0.4 off and the worst 1.7."}, "notes": ["Charges from +1 to −1 were calculated, in a supercell of 48 atoms whose images lie 10.5 Å apart. There, at one mean-value k-point, away from Γ, VASP relaxed ten defect structures with PBEsol, and then, with r²SCAN, the best at each charge that the defect held. A relaxation stops, often at its first step in the second functional, once it is predicted to gain under 4 meV more in the first or 8 meV in the second, and that gain is counted. One that runs out of steps may have up to 50 meV left. The size correction (after Kumagai and Oba) uses a static permittivity of 23.", "Only the nearest neighbours are listed, so longer bonds may be left out.", "The remaining notes are on the crystal's structure and ground state.", "In an intermetallic compound, boride, carbide or silicide of a transition metal, the gap in r²SCAN can be too wide as well as too narrow."], "caution": "Some of these results are doubtful; see the notes after them.", "values": {"host_band_gap_eV": 0.18, "stable_charges": [1, 0], "further_charges_may_be_stable": true, "transition_levels": [{"charges": "+1/0", "above_valence_band_eV": null, "below_conduction_band_eV": null}]}, "structure": {"cell": {"a": 6.077}, "sites": [["Hf", "4a", 0, 0, 0], ["Ni", "4c", 0.25, 0.25, 0.25], ["Sn", "4b", 0.5, 0.5, 0.5]], "relaxed_in": "r²SCAN", "starting_structure": "a calculated one from the Materials Project"}, "ground_state": {"method": "r²SCAN", "program": "our DFT code", "energy_above_hull_meV_per_atom": 0, "magnetic_order": "none"}, "notes_on_the_results": {"notes": ["VASP then ran DD-RSH-CAM on two of the defect's structures and on the perfect cell, with the atoms held. Those are the states that were stable in r²SCAN or might become so, and the hybrid hasn't tested any other charge. The valence-band top is the perfect cell's highest level, moved by r²SCAN's step from its k-point to the true top, and the gap of 0.2 eV is DD-RSH-CAM's by our DFT code. These values leave out spin–orbit coupling, which narrows the ground state's gap by 0.07 eV. DD-RSH-CAM's share of exact exchange falls from 100% at short range to 5% at long range, which is the inverse of the crystal's electronic permittivity, and is half way between at 0.3 Å. Where a band edge is made of d levels whose shell isn't full, DD-RSH-CAM's gap can be far too wide: by 1 to 3 eV in the monoxides from MnO to NiO (Liu et al., 2020, J. Phys.: Condens. Matter 32, 015502). In our tests it is 0.7 eV too wide in TiO₂, whose shell is empty, and in LiCoO₂, whose cobalt has no moment, it is 6.5 eV where HSE06 gives 4.2.", "A carrier that is widely spread in r²SCAN isn't shown to be localised in the hybrid. In so small a cell its exchange with itself and the size correction then make its level too deep, so that isn't settled.", "As the Fermi level rises through the gap, the defect's charge goes from +1 to 0. (+1/0) isn't settled, and came out 0.07 eV above the valence-band top and 0.11 eV below the conduction-band bottom. No negative state was found to be stable in the gap.", "Counting from the valence-band top, the study from r²SCAN's energies, in HSE06's gap of 0.5 eV, has (+1/0) shallow, about 0.014 eV from the conduction-band bottom by a hydrogen-like model.", "At a charge of +1, it has 4 Ni at 2.55 Å and 6 Hf at 3.01 Å, where Sn had 4 Ni at 2.63 Å and 6 Hf at 3.04 Å. At a charge of 0, with one unpaired electron, it has 4 Ni at 2.55 Å and 6 Hf at 3.01 Å, where Sn had 4 Ni at 2.63 Å and 6 Hf at 3.04 Å.", "At a charge of −1 the extra electrons spread widely from each of the search's usual starting structures that settled in PBEsol, whose conduction band lies too low. So four distorted starting structures were relaxed again at a k-point where that band lies 0.58 eV higher. None gave a settled structure with those electrons localised in the gap. A DX centre isn't ruled out.", "The remaining notes are on the crystal's structure and ground state.", "Learned potentials relaxed some other structures of this formula and put them higher, and DFT didn't calculate them, so one may still be lower."]}, "run_times": {"this_property": ["Our DFT code, r²SCAN DFPT permittivity and Born charges with their ground state (3 atoms, 7×7×7 k-mesh, further k-points of its own for the field's response): 21 s on 4 vCPUs (AMD EPYC).", "Our DFT code, RPA@r²SCAN dielectric matrix at one q-point with its ground state (3 atoms, 2×2×2 k-mesh, 504 empty bands, 150 eV screening cutoff): 9 s on 4 vCPUs (Intel Xeon).", "Our DFT code, DD-RSH-CAM single point (3 atoms, 7×7×7 k-mesh): 29 s on 16 vCPUs (Intel Xeon).", "Our DFT code, DD-RSH-CAM's screened stand-in single point with band energies (3 atoms, 7×7×7 k-mesh, bands at 2 k-points): 47 s on 16 vCPUs (Intel Xeon).", "Our DFT code, r²SCAN single point (3 atoms, 6×6×6 k-mesh): 5 s on 4 vCPUs (AMD EPYC).", "Our DFT code, HSE06 single point with band energies (3 atoms, 7×7×7 k-mesh, bands at 2 k-points): 20 s on 16 vCPUs (AMD EPYC).", "Our DFT code, r²SCAN single point with band energies (3 atoms, 7×7×7 k-mesh, bands at 4 k-points): 5 s on 4 vCPUs (AMD EPYC).", "Our DFT code, r²SCAN DFPT Γ-point phonons, permittivity and Born charges with their ground state (3 atoms, 7×7×7 k-mesh, further k-points of its own for the field's response): 38 s on 4 vCPUs (Intel Xeon Platinum 8259CL).", "pydefect, finite-size charge corrections, 10 runs: 2 to 3 s each on 4 vCPUs (AMD EPYC), summing to 24 s.", "Its runs, timed or not, include those on the perfect crystal, and the semilocal search for the defect's structures."]}}